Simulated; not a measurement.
{"title": "Electromigration barriers: the Ti adatom on TiSi2(100)", "crystal": {"formula": "TiSi2", "structure": "C54", "space group": "Fddd (70)", "r²SCAN conventional cell's edges in Å, and its angles": [4.779, 8.228, 8.522, 90.0, 90.0, 90.0]}, "face": "An ideal cut, bare and relaxed, with no search for a reconstruction or segregation. It has Si and Ti outermost.", "method": "Plane-wave PAW DFT, in a periodic slab of 96 atoms, 8.3 Å thick, with its lowest layers held, about 15 Å of vacuum and a dipole correction, at the perfect crystal's lattice at 0 K, with no spin–orbit coupling or zero-point energy. The learned potential PET-MAD proposed the starting structures, and gives none of the values. Structures and vibrations are r²SCAN's, without spin, with 0.25 eV of Gaussian smearing and k-points about 0.23 Å⁻¹ apart. Energies are single points on an interpolated mesh that is twice as fine, extrapolated from 0.15 eV of smearing to none, each with a search for lower electronic and magnetic states at 0.38 Å⁻¹. PBEsol and RPBE take those structures, scaled to their own volumes of the crystal. The smooth cutoff's middle is 360 eV in r²SCAN and 360 eV in the others. The vibrations of the saddle of hop 14 and the saddle of hop 16 were run separately, in 14 minutes on an H100, and aren't among its listed runs.", "lab_check": "This method missed its lab check. The main method differed from 11 measured barriers of a metal's own adatom, on faces of Al, Cu, Ir, Rh and W, by 22% on average (9 too high), and gave no value for 1 more. Our limit for passing is 20%. Vacancies, formation energies and compounds' faces are unchecked.", "our_tests": "In r²SCAN, on pure metals, larger slabs moved 47 defects' easiest barriers on average by 5% of their mean size (0.29 eV at most, and 8 by over 10%), their formation energies by 10% (0.22 eV, and 22), and 39 activation energies by 4% (0.28 eV, and 7). Denser k-points moved barriers and activation energies by under 1% on average, and δD's prefactor by up to twofold. Compounds' faces weren't tested so. A search can miss a lower form or route. ", "about": "As this defect travels it carries 1 Ti atom with it. A migration barrier is the highest saddle of the lowest route found on which the defect advances without end, over the lowest form that has the same atoms, which needn't lie on that route. How much it carries depends on its number too, so the activation energy adds its formation energy, with atoms taken from or given to the bulk. That is an effective energy at 300 °C, with the chemical potentials that the bulk's single defects set at the exact composition. δD is its number per area in equilibrium, with its vibrations' entropy, times its diffusion coefficient and an atom's volume, on a terrace with no steps or thermal expansion. Neither δD nor the activation energy is given where it forms for under 0.15 eV in this slab, since a face with so cheap a defect wouldn't stay as it was cut. Rates are from classical harmonic transition-state theory, with the forms in equilibrium with each other, and are poor for barriers under about 0.15 eV. All methods use r²SCAN's vibrations of all the free atoms, in which any mode under 1.0 THz counts as that, but for a saddle's unstable one. Diffusion is that of a walk on the listed hops. A hop with no prefactor of its own takes that of r²SCAN's limiting one, and a form with no vibrations of its own takes the entropy of r²SCAN's lowest. The walk's count of parallel paths can be threefold off. The temperatures stand for a working chip, an accelerated test and the hottest step in making its wiring, at zero pressure. The current's force isn't calculated here. Lengths are in Å, volumes in Å³, charges in e and moments in μB. Bader charges are rough, and are left out where the program found their basins unstable.", "search": {"about": "The potential tried the extra atom's hops, alone and in exchange with a neighbour. The defect could have at most two further misplaced atoms or empty sites, within about 5 Å, and no deeper than 1.6 Å. That width left out its displaced neighbours. A second search, from another seed, went on from the first. It sought no saddle over 7 eV. r²SCAN screened the likely hops by single points, and refined the lowest routes by climbing-image elastic bands.", "on the potential": {"forms": 51, "elastic bands": 1301}, "in r²SCAN": {"single points": 50, "relaxations": 26, "elastic bands": 37}}, "effective formation energy of its lowest form, eV": {"r²SCAN": -0.33, "PBEsol": 0.16, "RPBE": -0.17, "spread": "0.49 eV, or 224% of their mean size"}, "supercell": [[11.8455, 0.0, 0.0], [0.4161, 11.8382, 0.0], [0.0, 0.0, 23.0]], "top layers of the clean face, in r²SCAN": {"Si": {"mean Bader charge": -0.62, "mean moment": 0.0}, "Ti": {"mean Bader charge": 1.22, "mean moment": 0.0}}, "forms, with energies over each method's lowest": [{"form": 1, "energy, eV": {"r²SCAN": 0.0, "PBEsol": 0.0, "RPBE": 0.0}, "in r²SCAN": {"parts": [{"part": "Ti adatom", "height over the top": -0.9, "straight beneath": "Ti, 2.8 down", "neighbours": {"Si": "2 at 2.54, 2 at 2.58, 2 at 2.62", "Ti": "1 at 2.77, 2 at 2.89"}, "Bader charge": 1.19}], "dumbbell": "Ti and Si share Si's site, 2.54 Å apart.", "other atoms far off any site, with that distance": [["Si", 1.74], ["Si", 1.74]], "structure": {"elements, in order": "Si24Ti12Si40Ti21", "positions": [[2.0328, 0.9618, 6.5], [4.098, 4.9573, 6.5], [3.994, 1.9978, 7.6947], [2.1368, 3.9213, 7.6947], [5.0982, 3.9213, 8.8893], [1.0326, 1.9978, 8.8893], [2.2408, 6.8809, 6.5], [4.306, 10.8764, 6.5], [4.202, 7.9169, 7.6947], [2.3448, 9.8404, 7.6947], [5.3062, 9.8404, 8.8893], [1.2406, 7.9169, 8.8893], [7.9556, 0.9618, 6.5], [10.0208, 4.9573, 6.5], [9.9168, 1.9978, 7.6947], [8.0596, 3.9213, 7.6947], [11.021, 3.9213, 8.8893], [6.9554, 1.9978, 8.8893], [8.1636, 6.8809, 6.5], [10.2288, 10.8764, 6.5], [10.1248, 7.9169, 7.6947], [8.2676, 9.8404, 7.6947], [11.229, 9.8404, 8.8893], [7.1634, 7.9169, 8.8893], [0.104, 2.9596, 6.5], [0.0, 0.0, 7.6947], [2.9614, 0.0, 8.8893], [0.3121, 8.8787, 6.5], [0.208, 5.9191, 7.6947], [3.1694, 5.9191, 8.8893], [6.0268, 2.9596, 6.5], [5.9228, 0.0, 7.6947], [8.8842, 0.0, 8.8893], [6.2348, 8.8787, 6.5], [6.1308, 5.9191, 7.6947], [9.0922, 5.9191, 8.8893], [1.1202, 4.941, 10.0699], [4.9864, 0.953, 10.0649], [2.0624, 0.9453, 11.2898], [4.134, 4.9384, 11.2998], [4.0399, 2.0399, 12.5003], [2.2412, 3.9054, 12.4054], [1.2042, 1.9866, 13.7263], [1.2227, 4.4836, 14.5609], [4.7626, 0.9459, 14.9314], [1.3269, 10.8721, 10.0679], [5.2141, 6.8959, 10.0732], [2.2517, 6.8494, 11.2938], [4.332, 10.9059, 11.3065], [4.1825, 7.9425, 12.5001], [2.4142, 9.8134, 12.4272], [5.1813, 10.0597, 13.7687], [1.3856, 7.8572, 13.7165], [1.3784, 10.4205, 14.6033], [5.1848, 7.2141, 14.7955], [7.0672, 4.9664, 10.0651], [10.9329, 0.9786, 10.0698], [7.919, 0.9811, 11.3006], [9.9915, 4.9739, 11.2898], [9.8126, 2.0139, 12.4055], [8.0127, 3.8808, 12.5008], [10.8496, 3.9326, 13.7274], [7.0687, 1.001, 15.1667], [7.29, 4.9735, 14.9316], [10.8302, 1.4364, 14.5612], [7.2553, 10.8621, 10.0733], [11.1427, 6.8856, 10.0678], [8.1377, 6.8517, 11.3066], [10.219, 10.9074, 11.2935], [10.0553, 7.9445, 12.4268], [8.2878, 9.815, 12.499], [11.0852, 9.9, 13.7175], [7.2878, 7.6969, 13.771], [7.2853, 10.542, 14.7926], [11.0921, 7.3368, 14.6023], [4.9837, 4.9178, 15.1711], [3.0705, 2.9462, 10.0628], [0.1037, 2.9597, 11.3488], [0.0134, 0.0142, 12.5242], [2.8686, -0.0143, 13.679], [3.267, 3.0417, 14.7825], [3.2778, 8.8778, 10.0734], [0.3123, 8.8784, 11.3273], [0.195, 5.9049, 12.524], [3.1618, 5.9248, 13.6694], [3.3176, 8.8953, 14.8314], [8.9829, 2.9728, 10.0629], [6.0267, 2.9598, 11.1684], [5.9508, 0.0619, 12.5697], [8.8925, -0.0059, 13.6687], [8.7863, 2.879, 14.7833], [9.1919, 8.8798, 10.0731], [6.2347, 8.8792, 11.3318], [6.1021, 5.8578, 12.5689], [9.185, 5.9336, 13.6783], [9.1526, 8.8615, 14.8308], [6.0258, 2.9604, 13.9345]]}}}, {"form": 2, "energy, eV": {"r²SCAN": 1.35, "PBEsol": 1.03, "RPBE": 1.21}, "in r²SCAN": {"parts": [{"part": "Ti adatom", "height over the top": 1.07, "straight beneath": "Ti, 4.6 down", "neighbours": {"Si": "2 at 2.53, 2 at 2.57", "Ti": "2 at 2.95"}}], "other atoms far off any site, with that distance": [["Si", 0.6], ["Si", 0.6]]}}, {"form": 3, "energy, eV": {"r²SCAN": 1.41, "PBEsol": 1.31, "RPBE": 1.31}, "in r²SCAN": {"parts": [{"part": "Ti adatom", "height over the top": 1.07, "straight beneath": "Ti, 4.6 down", "neighbours": {"Si": "2 at 2.51, 1 at 2.56, 1 at 2.58", "Ti": "1 at 2.97, 1 at 3.01"}}], "other atoms far off any site, with that distance": [["Si", 1.31]]}}, {"form": 4, "energy, eV": {"r²SCAN": 1.43, "PBEsol": 1.31, "RPBE": 1.32}, "in r²SCAN": {"parts": [{"part": "Si vacancy", "site's depth under the top": 0.2}, {"part": "Ti on Si's site", "site's depth under the top": 1.1}, {"part": "Si adatom", "height over the top": 0.98, "straight beneath": "Ti, 4.6 down", "neighbours": {"Si": "1 at 2.46, 2 at 2.50", "Ti": "1 at 2.63, 1 at 2.71, 1 at 2.93"}}, {"part": "Si adatom", "height over the top": 1.18, "straight beneath": "no atom", "neighbours": {"Si": "1 at 2.35, 1 at 2.50", "Ti": "1 at 2.57, 1 at 2.60, 1 at 2.97"}}], "the parts' distances from each other, from an antisite's lattice site": [2.41, 2.83, 2.7, 2.46, 2.5], "other atoms far off any site, with that distance": [["Si", 0.77], ["Si", 0.62]]}}, {"form": 5, "energy, eV": {"r²SCAN": 1.44, "PBEsol": 1.66, "RPBE": 1.39}, "in r²SCAN": {"parts": [{"part": "Si vacancy", "site's depth under the top": 0.2}, {"part": "Si adatom", "height over the top": 1.51, "straight beneath": "Ti, 2.7 down", "neighbours": {"Ti": "1 at 2.68, 1 at 2.85"}}, {"part": "Ti adatom", "height over the top": -1.15, "straight beneath": "Ti, 2.6 down", "neighbours": {"Si": "1 at 2.50, 2 at 2.54, 1 at 2.60, 1 at 2.68, 1 at 2.78", "Ti": "1 at 2.56, 1 at 2.86, 1 at 2.92, 1 at 3.11, 1 at 3.13"}, "moment": 0.13}], "dumbbell": "Ti and Si share Si's site, 2.60 Å apart.", "the parts' distances from each other": [2.81, 2.18, 2.68], "other atoms far off any site, with that distance": [["Si", 1.69], ["Si", 1.67], ["Si", 1.0], ["Si", 0.74], ["Si"]]}}, {"form": 6, "energy, eV": {"r²SCAN": 1.51, "PBEsol": 1.59, "RPBE": 1.5}, "in r²SCAN": {"parts": [{"part": "Ti adatom", "height over the top": 0.73, "straight beneath": "Si, 6.7 down", "neighbours": {"Si": "1 at 2.36, 1 at 2.42, 2 at 2.76, 1 at 2.99", "Ti": "1 at 2.77"}, "moment": 0.54}], "other atoms far off any site, with that distance": [["Si", 1.17], ["Si", 1.15], ["Si", 0.92], ["Si", 0.8], ["Si", 0.71]]}}, {"form": 7, "energy, eV": {"r²SCAN": 1.54, "PBEsol": 1.72, "RPBE": 1.52}, "in r²SCAN": {"parts": [{"part": "Ti adatom", "height over the top": 1.12, "straight beneath": "Ti, 4.7 down", "neighbours": {"Ti": "1 at 2.88, 1 at 3.12"}, "moment": 0.81}], "other atoms far off any site, with that distance": [["Si", 1.63], ["Si", 1.25]]}}, {"form": 8, "energy, eV": {"r²SCAN": 1.59, "PBEsol": 1.39, "RPBE": 1.49}, "in r²SCAN": {"parts": [{"part": "Ti adatom", "height over the top": 0.72, "straight beneath": "Si, 6.7 down", "neighbours": {"Si": "1 at 2.36, 1 at 2.44, 1 at 2.77, 1 at 2.81, 1 at 2.93", "Ti": "1 at 2.72"}, "moment": 0.58}], "other atoms far off any site, with that distance": [["Si", 1.03], ["Si", 0.81], ["Si", 0.71]]}}, {"form": 9, "energy, eV": {"r²SCAN": 1.61, "PBEsol": 1.63, "RPBE": 1.61}, "in r²SCAN": {"parts": [{"part": "Ti adatom", "height over the top": 0.6, "straight beneath": "no atom", "neighbours": {"Si": "1 at 2.48, 1 at 2.53, 2 at 2.61", "Ti": "1 at 2.58, 1 at 3.10"}, "moment": 0.86}], "other atoms far off any site, with that distance": [["Si", 1.83], ["Ti", 1.41], ["Si", 1.26], ["Si", 0.89], ["Si", 0.87]]}}, {"form": 10, "energy, eV": {"r²SCAN": 1.63, "PBEsol": 1.39, "RPBE": 1.52}, "in r²SCAN": {"parts": [{"part": "Ti adatom", "height over the top": 0.72, "straight beneath": "Si, 6.7 down", "neighbours": {"Si": "1 at 2.36, 1 at 2.42, 1 at 2.68, 1 at 2.72", "Ti": "1 at 2.74"}, "moment": -0.57}], "other atoms far off any site, with that distance": [["Si", 0.95], ["Si", 0.66], ["Si", 0.62]]}}, {"form": 11, "energy, eV": {"r²SCAN": 1.72, "PBEsol": 1.75, "RPBE": 1.68}, "in r²SCAN": {"parts": [{"part": "Ti adatom", "height over the top": 0.85, "straight beneath": "no atom", "neighbours": {"Si": "1 at 2.44, 2 at 2.48", "Ti": "1 at 2.66, 1 at 2.78"}, "moment": 0.93}], "other atoms far off any site, with that distance": [["Si", 1.21], ["Si", 1.19], ["Si", 0.62]]}}, {"form": 12, "energy, eV": {"r²SCAN": 1.78, "PBEsol": 1.77, "RPBE": 1.75}, "in r²SCAN": {"parts": [{"part": "Ti adatom", "height over the top": 0.89, "straight beneath": "no atom", "neighbours": {"Si": "1 at 2.43, 2 at 2.49", "Ti": "1 at 2.69, 1 at 2.77"}, "moment": 0.95}], "other atoms far off any site, with that distance": [["Si", 1.24], ["Si", 0.73]]}}, {"form": 13, "energy, eV": {"r²SCAN": 1.78, "PBEsol": 1.84, "RPBE": 1.76}, "in r²SCAN": {"parts": [{"part": "Ti adatom", "height over the top": 0.75, "straight beneath": "no atom", "neighbours": {"Si": "1 at 2.37, 1 at 2.50, 1 at 2.75, 1 at 2.88, 1 at 2.96", "Ti": "1 at 2.81"}, "moment": 0.81}], "other atoms far off any site, with that distance": [["Si", 1.42], ["Si", 1.13], ["Si", 0.72], ["Si", 0.66]]}}, {"form": 14, "energy, eV": {"r²SCAN": 1.96, "PBEsol": 1.93, "RPBE": 1.9}, "in r²SCAN": {"parts": [{"part": "Ti adatom", "height over the top": 1.16, "straight beneath": "no atom", "neighbours": {"Ti": "1 at 2.52, 1 at 2.92", "Si": "2 at 2.56, 1 at 2.65, 1 at 3.09"}, "moment": 1.39}], "other atoms far off any site, with that distance": [["Si", 1.66]]}}, {"form": 15, "energy, eV": {"r²SCAN": 2.02, "PBEsol": 2.17, "RPBE": 2.01}, "in r²SCAN": {"parts": [{"part": "Ti adatom", "height over the top": 1.31, "straight beneath": "Ti, 2.6 down", "neighbours": {"Si": "2 at 2.54, 2 at 2.59", "Ti": "1 at 2.61, 2 at 3.12"}, "moment": -1.03}], "other atoms far off any site, with that distance": [["Si", 1.41], ["Si", 1.4]]}}, {"form": 16, "energy, eV": {"r²SCAN": 2.16, "PBEsol": 2.31, "RPBE": 2.13}, "in r²SCAN": {"parts": [{"part": "Ti adatom", "height over the top": 1.31, "straight beneath": "Ti, 2.6 down", "neighbours": {"Si": "1 at 2.51, 1 at 2.52, 1 at 2.58, 1 at 2.60", "Ti": "1 at 2.61, 1 at 3.11"}, "moment": 1.01}], "other atoms far off any site, with that distance": [["Si", 1.49], ["Si", 1.44], ["Si", 0.72]]}}], "hops, with energies likewise": [{"hop": 1, "from form": 2, "to form": 3, "moves": ["Si goes 1.21 Å, from Si's site to off the sites"], "saddle, eV": {"r²SCAN": 1.42, "PBEsol": 1.18, "RPBE": 1.29}}, {"hop": 2, "from form": 1, "to form": 5, "moves": ["Si goes 3.0 Å, from Si's site to off the sites"], "saddle, eV": {"r²SCAN": 1.67, "PBEsol": 1.82, "RPBE": 1.56}}, {"hop": 3, "from form": 5, "to form": 4, "moves": ["Si goes 1.7 Å, from off the sites to Si's site", "Ti goes 1.23 Å, from off the sites to Si's site", "Si goes 1.12 Å"], "saddle, eV": {"r²SCAN": 1.62, "PBEsol": 1.55, "RPBE": 1.51}}, {"hop": 4, "from form": 6, "to form": 3, "moves": ["Ti goes 1.13 Å"], "saddle, eV": {"r²SCAN": 1.62, "PBEsol": 1.62, "RPBE": 1.55}}, {"hop": 5, "from form": 8, "to form": 2, "moves": ["Ti goes 1.16 Å"], "saddle, eV": {"r²SCAN": 1.67, "PBEsol": 1.39, "RPBE": 1.52}}, {"hop": 6, "from form": 8, "to form": 10, "moves": ["Si swings aside and back", "Si goes 1.02 Å", "Si goes 0.91 Å"], "saddle, eV": {"r²SCAN": 1.79, "PBEsol": 1.59, "RPBE": 1.68}}, {"hop": 7, "from form": 13, "to form": 7, "moves": ["Ti goes 0.9 Å", "Si goes 0.85 Å, from Si's site to off the sites", "Si goes 0.72 Å, from off the sites to Si's site"], "saddle, eV": {"r²SCAN": 1.76, "PBEsol": 1.84, "RPBE": 1.74}}, {"hop": 8, "from form": 11, "to form": 8, "moves": ["Ti goes 1.38 Å", "Si goes 1.23 Å, from off the sites to Si's site", "Si goes 1.1 Å, from off the sites to Si's site"], "saddle, eV": {"r²SCAN": 1.85, "PBEsol": 1.7, "RPBE": 1.73}}, {"hop": 9, "from form": 12, "to form": 11, "moves": ["Si goes 0.51 Å", "Si goes 0.48 Å", "Si goes 0.46 Å, from Si's site to off the sites"], "saddle, eV": {"r²SCAN": 1.79, "PBEsol": 1.79, "RPBE": 1.76}}, {"hop": 10, "from form": 1, "to form": 13, "moves": ["Si goes 2.16 Å, from off the sites to Si's site", "Ti goes 1.94 Å"], "saddle, eV": {"r²SCAN": 1.91, "PBEsol": 1.93, "RPBE": 1.86}}, {"hop": 11, "from form": 7, "to form": 8, "moves": ["Si goes 1.63 Å, from off the sites to Si's site", "Si goes 1.17 Å, from off the sites to Si's site", "Ti goes 1.01 Å"], "saddle, eV": {"r²SCAN": 1.87, "PBEsol": 1.85, "RPBE": 1.84}}, {"hop": 12, "from form": 10, "to form": 11, "moves": ["Si goes 1.19 Å, from Si's site to off the sites", "Ti goes 1.11 Å", "Si goes 0.95 Å, from Si's site to off the sites"], "saddle, eV": {"r²SCAN": 1.91, "PBEsol": 1.83, "RPBE": 1.83}, "note": "To within 0.15 Å, its saddle is also that of hop 13, and they share its rate in the diffusion."}, {"hop": 13, "from form": 12, "to form": 10, "moves": ["Si goes 1.23 Å, from off the sites to Si's site", "Ti goes 1.1 Å"], "saddle, eV": {"r²SCAN": 1.91, "PBEsol": 1.83, "RPBE": 1.83}, "note": "To within 0.15 Å, its saddle is also that of hop 12, and they share its rate in the diffusion."}, {"hop": 14, "from form": 9, "to form": 6, "moves": ["Ti goes 1.8 Å", "Si goes 1.68 Å, from off the sites to Si's site", "Si goes 1.54 Å, from off the sites to Si's site", "Ti goes 1.18 Å, from off the sites to Ti's site", "Si goes 1.13 Å, from Si's site to off the sites"], "saddle, eV": {"r²SCAN": 1.94, "PBEsol": 2.04, "RPBE": 1.87}, "r²SCAN Vineyard prefactor from form 1, THz": 34.0}, {"hop": 15, "from form": 9, "to form": 4, "moves": ["Ti goes 3.36 Å, from off the sites to Si's site", "Si goes 2.11 Å", "Ti goes 1.15 Å, from off the sites to Ti's site"], "saddle, eV": {"r²SCAN": 2.17, "PBEsol": 1.97, "RPBE": 2.05}, "r²SCAN Vineyard prefactor from form 1, THz": 43.0}, {"hop": 16, "from form": 11, "to form": 14, "moves": ["Ti goes 1.4 Å", "Si goes 0.99 Å, from off the sites to Si's site"], "saddle, eV": {"r²SCAN": 1.97, "PBEsol": 1.94, "RPBE": 1.92}, "r²SCAN Vineyard prefactor from form 1, THz": 230.0}, {"hop": 17, "from form": 16, "to form": 15, "moves": ["Si goes 0.74 Å", "Si goes 0.65 Å"], "saddle, eV": {"r²SCAN": 2.21, "PBEsol": 2.31, "RPBE": 2.16}}, {"hop": 18, "from form": 15, "to form": 14, "moves": ["Si goes 1.28 Å, from off the sites to Si's site"], "saddle, eV": {"r²SCAN": 2.07, "PBEsol": 2.03, "RPBE": 2.01}, "r²SCAN Vineyard prefactor from form 1, THz": 220.0}, {"hop": 19, "from form": 16, "to form": 14, "moves": ["Si goes 1.37 Å, from off the sites to Si's site"], "saddle, eV": {"r²SCAN": 2.19, "PBEsol": 2.22, "RPBE": 2.12}}], "directions": {"along [0-11]": {"note": "In r²SCAN the lowest routes run no nearer than 46° to this direction, and count by their component. To go straight that way takes a higher hop.", "the hops in one period of r²SCAN's route, each in some orientation and sense": [18, 16, 8, 5, 5, 8, 16, 18], "limiting hop": {"r²SCAN": 18, "PBEsol": 18, "RPBE": 18}, "migration barrier, eV": {"r²SCAN": 2.07, "PBEsol": 2.03, "RPBE": 2.01, "spread": "0.05 eV, or 3% of their mean size"}, "form 1 isn't on this route, whose barrier from its own lowest form is, in eV": {"r²SCAN": 0.71, "PBEsol": 1.0, "RPBE": 0.81}, "activation energy, with its formation, eV": {"PBEsol": 2.19}, "rates": {"r²SCAN unstable mode, i THz": 2.5, "r²SCAN Vineyard prefactor from form 1, in the fixed cell, THz": 220.0, "modes too soft to be harmonic, which count as 1.0 THz, with a slightly unstable one negative": [0.5], "log10 of the passages over one such saddle each way, per second, over the number of defects in the lowest form": {"100 °C": {"r²SCAN": -13.6, "PBEsol": -13.1, "RPBE": -12.8, "spread": 0.8}, "300 °C": {"r²SCAN": -3.8, "PBEsol": -3.5, "RPBE": -3.3, "spread": 0.5}, "400 °C": {"r²SCAN": -1.1, "PBEsol": -0.9, "RPBE": -0.7, "spread": 0.4}}}, "log10 of the defect's own diffusion coefficient at 300 °C, in cm²/s": {"r²SCAN": -18.6, "PBEsol": -18.2, "RPBE": -18.0}, "log10 of δD, in cm³/s": {"100 °C": {"PBEsol": -39.3, "spread": 0.0}, "300 °C": {"PBEsol": -29.1, "spread": 0.0}, "400 °C": {"PBEsol": -26.2, "spread": 0.0}}, "limiting saddle, in r²SCAN": {"moving atoms": [{"element": "Si", "off the straight line": 0.04, "neighbours": {"Si": "1 at 2.37, 1 at 2.58, 1 at 2.79, 1 at 2.89, 1 at 2.97, 1 at 3.02", "Ti": "1 at 2.45, 1 at 2.54, 1 at 2.65, 1 at 2.83"}, "Bader charge": -0.62}], "structure": {"elements, in order": "Si24Ti12Si40Ti21", "positions": [[2.0328, 0.9618, 6.5], [4.098, 4.9573, 6.5], [3.994, 1.9978, 7.6947], [2.1368, 3.9213, 7.6947], [5.0982, 3.9213, 8.8893], [1.0326, 1.9978, 8.8893], [2.2408, 6.8809, 6.5], [4.306, 10.8764, 6.5], [4.202, 7.9169, 7.6947], [2.3448, 9.8404, 7.6947], [5.3062, 9.8404, 8.8893], [1.2406, 7.9169, 8.8893], [7.9556, 0.9618, 6.5], [10.0208, 4.9573, 6.5], [9.9168, 1.9978, 7.6947], [8.0596, 3.9213, 7.6947], [11.021, 3.9213, 8.8893], [6.9554, 1.9978, 8.8893], [8.1636, 6.8809, 6.5], [10.2288, 10.8764, 6.5], [10.1248, 7.9169, 7.6947], [8.2676, 9.8404, 7.6947], [11.229, 9.8404, 8.8893], [7.1634, 7.9169, 8.8893], [0.104, 2.9596, 6.5], [0.0, 0.0, 7.6947], [2.9614, 0.0, 8.8893], [0.3121, 8.8787, 6.5], [0.208, 5.9191, 7.6947], [3.1694, 5.9191, 8.8893], [6.0268, 2.9596, 6.5], [5.9228, 0.0, 7.6947], [8.8842, 0.0, 8.8893], [6.2348, 8.8787, 6.5], [6.1308, 5.9191, 7.6947], [9.0922, 5.9191, 8.8893], [1.1256, 4.949, 10.0751], [5.0162, 0.9572, 10.0505], [2.0022, 0.9582, 11.2838], [4.1105, 4.9731, 11.2687], [4.0269, 1.9447, 12.422], [2.3131, 3.8305, 12.3743], [5.0095, 3.9483, 13.6625], [1.1581, 1.1314, 15.0284], [1.2173, 4.2221, 14.4049], [5.0835, 0.8135, 14.8388], [1.3294, 10.8438, 10.0812], [5.2122, 6.8984, 10.052], [2.2463, 6.8571, 11.2939], [4.3081, 10.8778, 11.262], [4.2059, 7.8948, 12.4926], [2.3526, 9.7825, 12.5052], [5.2259, 9.9202, 13.7169], [1.432, 7.8235, 13.7036], [1.4892, 10.5666, 14.9154], [5.1928, 7.0699, 14.7224], [7.0517, 4.934, 10.0501], [10.9375, 0.9736, 10.0882], [7.9655, 0.9421, 11.2825], [10.0072, 4.9746, 11.2927], [9.9036, 2.0037, 12.4977], [8.0658, 3.9305, 12.4764], [10.8276, 3.9672, 13.7514], [6.9329, 1.9832, 13.6617], [7.0417, 4.7797, 14.6955], [10.7059, 1.2988, 14.7573], [7.2573, 10.8659, 10.0533], [11.1371, 6.8906, 10.0689], [8.1406, 6.8543, 11.2613], [10.2334, 10.9071, 11.3336], [9.9613, 7.9622, 12.3932], [8.2487, 9.8592, 12.485], [11.1369, 10.0736, 13.9532], [7.2275, 7.8326, 13.7067], [7.1166, 10.7512, 14.8738], [11.0573, 7.5149, 14.4785], [3.068, 2.9478, 10.0578], [0.0857, 2.9869, 11.3283], [0.0222, 0.0107, 12.6093], [2.9605, -0.0213, 13.5405], [3.1309, 2.6762, 14.7661], [3.2705, 8.8625, 10.0719], [0.3055, 8.8626, 11.3617], [0.1971, 5.9087, 12.5278], [3.1696, 5.8737, 13.6801], [3.3402, 8.8692, 14.867], [9.0012, 2.9582, 10.078], [6.0428, 2.9548, 11.2932], [5.9361, -0.0241, 12.456], [8.8025, 0.0074, 13.7013], [8.856, 2.9897, 14.8428], [9.1977, 8.8925, 10.0787], [6.2304, 8.8694, 11.2928], [6.1233, 5.9148, 12.4786], [9.1014, 5.9419, 13.676], [9.0678, 8.9937, 14.827], [3.0992, -0.2046, 16.0763]]}}}, "across [0-11]": {"note": "In r²SCAN the lowest routes run no nearer than 44° to this direction, and count by their component. To go straight that way takes a higher hop.", "the hops in one period of r²SCAN's route, each in some orientation and sense": [18, 16, 8, 5, 5, 8, 16, 18], "limiting hop": {"r²SCAN": 18, "PBEsol": 18, "RPBE": 18}, "energies and rates": "the same as along [0-11]", "log10 of the defect's own diffusion coefficient at 300 °C, in cm²/s": {"r²SCAN": -18.6, "PBEsol": -18.3, "RPBE": -18.2}, "log10 of δD, in cm³/s": {"100 °C": {"PBEsol": -39.5, "spread": 0.0}, "300 °C": {"PBEsol": -29.2, "spread": 0.0}, "400 °C": {"PBEsol": -26.4, "spread": 0.0}}}}, "in a cell of 144 sites, which isn't used": {"effective formation energy, eV": {"r²SCAN": -0.5, "PBEsol": 0.06, "RPBE": -0.33}, "migration barrier, eV": {"along [0-11]": {"PBEsol": 2.2, "RPBE": 2.25}}}, "in a cell of 192 sites, which isn't used": {"effective formation energy, eV": {"PBEsol": -0.09, "RPBE": -0.48}, "migration barrier, eV": {"along [0-11]": {"PBEsol": 2.2, "RPBE": 2.22}}}, "for reference, copper's adatom on (111), calculated alike": {"migration barrier, eV": {"r²SCAN": 0.05, "PBEsol": 0.05, "RPBE": 0.05}, "activation energy, with its formation, eV": {"r²SCAN": 0.94, "PBEsol": 0.99, "RPBE": 0.75}}, "doubts": ["In r²SCAN the Ti vacancy on (100) forms for under 0.15 eV, so in equilibrium this face wouldn't stay as it was cut.", "Some of these results are doubtful; see the notes after them."], "notes_on_the_results": {"doubts": ["The potential's search left paths untried or unsettled that might be lower.", "Its lowest form, or one on its route, disturbs atoms half a cell apart, and so feels its own image. A larger cell could change its energies by more than in our tests. ", "A repeat in a wider cell, of 192 sites, isn't used, since it lacks a barrier, in some direction or method, that this one has.", "That may come from the cell, or from a form or route that one search missed.", "The search found other magnetic states, lower by up to 0.25 eV in r²SCAN, 0.05 eV in PBEsol and 0.09 eV in RPBE. Their energies are used, but their structures weren't relaxed again. r²SCAN tends to overstate metals' magnetism.", "In r²SCAN the Si adatom on (100) forms for under 0.15 eV, so in equilibrium this face wouldn't stay as it was cut.", "In r²SCAN the Ti adatom on (100) forms for under 0.15 eV, so in equilibrium this face wouldn't stay as it was cut."]}, "run_times": ["r²SCAN relaxation of the crystal, and its stresses in each functional, in the DFT code (6 atoms): 114 s on 16 vCPUs (AMD EPYC).", "r²SCAN relaxation of the clean face in the DFT code (24 atoms): 25 s on 16 vCPUs (AMD EPYC).", "r²SCAN relaxation, 74 runs (96 to 193 atoms): 9 to 31 s each on one H100.", "r²SCAN single point, with a search for lower electronic states, in the DFT code, 94 runs (96 to 193 atoms): 29 to 188 s each on one H100.", "PBEsol single point, with a search for lower electronic states, in the DFT code, 82 runs (96 to 193 atoms): 13 to 54 s each on one H100.", "RPBE single point, with a search for lower electronic states, in the DFT code, 93 runs (96 to 193 atoms): 13 to 64 s each on one H100.", "r²SCAN vibrations in the DFT code, 2 runs (96 to 144 atoms): 58 to 73 s each on one H100.", "search for forms and paths on a learned potential, 3 runs (97 to 193 atoms): 10,424 to 20,382 s each on 16 vCPUs (AMD EPYC).", "r²SCAN single points on proposed structures in the DFT code, 25 runs (97 to 193 atoms): 13 to 31 s each on one H100.", "r²SCAN climbing-image elastic band in the DFT code, 102 runs (97 to 193 atoms): 21 to 179 s each on one H100.", "r²SCAN vibrations, for some of the atoms, in the DFT code, 28 runs (97 to 193 atoms): 62 to 265 s each on one H100.", "RPBE single point, with a search for lower electronic states, in the DFT code, 4 runs (145 atoms): 318 to 510 s each on 16 vCPUs (AMD EPYC, AMD EPYC 9755, Intel Xeon 6975P-C).", "RPBE single point, with a search for lower electronic states, in the DFT code, in which at least one calculation stopped for want of memory, 43 runs (145 to 193 atoms): 243 to 1,305 s each on 16 vCPUs (AMD EPYC, AMD EPYC 9755, Intel Xeon, Intel Xeon 6975P-C, Intel Xeon Platinum 8488C).", "PBEsol single point, with a search for lower electronic states, in the DFT code, 15 runs (145 atoms): 208 to 655 s each on 16 vCPUs (AMD EPYC, AMD EPYC 9755, Intel Xeon, Intel Xeon 6975P-C, Intel Xeon Platinum 8259CL).", "r²SCAN single point, with a search for lower electronic states, in the DFT code, in which at least one calculation stopped for want of memory, 40 runs (145 to 193 atoms): 674 to 7,875 s each on 16 vCPUs (AMD EPYC, AMD EPYC 9755, Intel Xeon).", "r²SCAN vibrations, for some of the atoms, in the DFT code, 15 runs (145 to 193 atoms): 5,605 to 13,555 s each on 16 vCPUs (AMD EPYC, Intel Xeon).", "PBEsol single point, with a search for lower electronic states, in the DFT code, in which at least one calculation stopped for want of memory, 30 runs (145 to 193 atoms): 231 to 1,319 s each on 16 vCPUs (AMD EPYC, AMD EPYC 9755, Intel Xeon, Intel Xeon 6975P-C).", "r²SCAN single point, with a search for lower electronic states, in the DFT code, 3 runs (145 atoms): 763 to 2,450 s each on 16 vCPUs (AMD EPYC, AMD EPYC 9755, Intel Xeon).", "r²SCAN vibrations in the DFT code (192 atoms): 11,227 s on 16 vCPUs (Intel Xeon).", "search for forms and paths on a learned potential (97 atoms): 3,858 s on 32 vCPUs (Intel Xeon).", "r²SCAN single points on proposed structures in the DFT code, 2 runs (97 atoms): 48 to 211 s each on 16 vCPUs (Intel Xeon)."]}